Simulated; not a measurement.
{"formula": "Gd5Ge3C", "space_group": "P6_3/mcm", "property": "orbital make-up of the electronic states", "method": {"name": "r²SCAN, with Löwdin's projections of the states", "program": "our DFT code", "known_error": "In our tests on 61 crystals, our DFT code and VASP agreed within 0.05 eV on a centre and 1 point on a share nine times in ten, but another choice of orbitals often changes a share by 10 to 60% of itself, and typically moves a centre by 0.1 eV, or by 0.3 for an early metal's d and 0.7 for a metal's p."}, "notes": ["Our DFT code projects the states on free atoms' orbitals, made orthogonal by Löwdin's method, and our own script averages over energy, so counts and shares are approximate.", "A shell's centre is the mean energy of the middle 80% of its filled states, over all its element's atoms, and its marks are the means around their 10% and 90% points. Its count includes its share of the bonds, so a formally empty shell has one too.", "r²SCAN puts Gd's filled 4f states about 3 eV too high, and its empty ones too low.", "Energies are from the Fermi level, and states are counted down to −12 eV, or −17 for Gd 5d, Ge 4s, Ge 4p and C 2p. A shell may have gaps between its marks, so its centre is a mean and needn't be a level. Weight in a distant band can pull a mark far out, and the centre too.", "Densities of states are of both spins, and are converged to about 5%, except beside narrow peaks and in dips. Those at the Fermi level are averaged over about 0.1 eV, so beside a steep edge they take in its tail.", "The rest of the states lies in shells that aren't named, such as most elements' outer s, or in no orbital, as between the atoms. Most metals' empty p shells aren't projected on, so their neighbours' counts and shares take in part of that weight.", "The d shell of Gd is wide enough to take in part of the neighbours' states, so its weight in the filled states and at the Fermi level can be too high.", "These states are calculated without spin–orbit coupling, which would split Gd 4f.", "The remaining notes are on the crystal's structure and ground state.", "r²SCAN can choose the wrong magnetic order in a metal."], "caution": "The crystal's structure or ground state is in some doubt; see the notes after the results.", "structure": {"cell": {"a": 8.622, "c": 6.506}, "sites": [["Gd", "4d", "1/3", "2/3", 0], ["Gd", "6g", 0.2209, 0, 0.25], ["Ge", "6g", 0.5892, 0, 0.25], ["C", "2b", 0, 0, 0]], "relaxed_in": "r²SCAN", "starting_structure": "a calculated one from the Open Quantum Materials Database"}, "values": {"filled_shells": {"Gd 5d": {"electrons_per_atom": 2.0, "centre_eV": null, "lower_mark_eV": null, "upper_mark_eV": -0.3}, "Gd 4f": {"electrons_per_atom": 7.0, "centre_eV": -4.86, "lower_mark_eV": -5.2, "upper_mark_eV": -4.6}, "Ge 4s": {"electrons_per_atom": 1.4, "centre_eV": -7.85, "lower_mark_eV": -8.5, "upper_mark_eV": -6.1}, "Ge 4p": {"electrons_per_atom": 3.1, "centre_eV": -1.6, "lower_mark_eV": -3.1, "upper_mark_eV": -0.4}, "C 2p": {"electrons_per_atom": 3.2, "centre_eV": -1.56, "lower_mark_eV": -2.9, "upper_mark_eV": -0.5}}, "states_at_the_fermi_level_per_eV_per_atom": 0.63, "mean_states_per_eV_per_atom_in_ranges_from_the_fermi_level": {"−1.5 to 0 eV": 0.83, "−0.3 to 0 eV": 0.68, "0 to 0.3 eV": 0.36, "0 to 1.5 eV": 0.44}, "shares_at_the_fermi_level_percent": {"Gd 5d": 52, "Ge 4p": 32, "C 2p": 9, "Gd 4f": 4, "the rest": 3}, "states_at_the_fermi_level_per_eV_per_atom_of_its_element": {"Gd 5d": 0.59, "Gd 4f": 0.04, "Ge 4s": 0.008, "Ge 4p": 0.6, "C 2p": 0.5}}, "ground_state": {"method": "r²SCAN", "program": "our DFT code", "energy_above_hull_meV_per_atom": 39, "magnetic_order": "antiferromagnetic"}, "notes_on_the_results": {"notes": ["Part of Gd 5d lies far down, among the s bands, which pull its lower mark down to −7.4 eV, and can pull its centre too, which comes out at −2.11 eV, so neither is given as a value.", "Within 1.5 eV of the Fermi level the density of states, per eV and atom and averaged over about 0.1 eV, is highest (1.48) at the lower end of that range. Within 1.5 eV of the Fermi level it is lowest (0.26) at +0.20 eV.", "The remaining notes are on the crystal's structure and ground state.", "In its magnetic order, a distortion strains the crystal by up to 0.3% and shifts atoms by up to 0.04 Å, which is averaged out in the structure that is given."]}, "run_times": {"this_property": ["Our DFT code, r²SCAN single point with density of states (36 atoms, 72 k-points, 400-point k-mesh for the density of states, spin-polarised): 8.3 min on 16 vCPUs (AMD EPYC)."]}}